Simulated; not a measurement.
{"formula": "Li(H2SeO3)(HSeO3)", "space_group": "Pc", "property": "an insulator's gap by GW with its levels iterated, and r²SCAN's screening held", "method": {"name": "evGW₀, starting from the crystal as relaxed in r²SCAN", "program": "VASP 6.6.1; our DFT code", "as_run": ["evGW₀, by VASP on top of our DFT code's G₀W₀, on the structure that r²SCAN relaxed in our DFT code, without spin–orbit coupling or phonons. The levels in G are iterated, while the orbitals and the screening stay r²SCAN's."], "by_quantity": ["band gap, least direct gap: evGW₀"], "in_general": "The quasiparticle levels are put back into the Green's function until they reproduce themselves, while the orbitals and the screening stay r²SCAN's. That suits s and p semiconductors, and fails where r²SCAN's bands are poor. Spin–orbit coupling and phonons are left out. On nine simple solids it missed measured gaps, with phonons' effect removed, by 0.1 eV on average and 0.4 at worst. Our DFT code calculates the first step and VASP the further cycles. Our own scripts extrapolate the first step in plane waves and k-points, add the cycles' change, and interpolate onto denser bands."}, "notes": ["evGW₀, by VASP on top of our DFT code's G₀W₀, on the structure that r²SCAN relaxed in our DFT code, without spin–orbit coupling or phonons. The levels in G are iterated, while the orbitals and the screening stay r²SCAN's."], "values": {"band_gap_by_evGW₀_in_eV": 7.63, "least_direct_gap_by_evGW₀_in_eV": 7.68}, "structure": {"cell": {"a": 5.46, "b": 7.935, "c": 7.137, "beta": 122.91}, "sites": [["Li", "2a", 0, 0.2395, 0], ["H", "2a", 0.0072, 0.392, 0.6063], ["H", "2a", 0.4996, 0.2269, 0.5605], ["H", "2a", 0.9039, 0.1485, 0.3317], ["Se", "2a", 0.33, 0.1008, 0.7752], ["Se", "2a", 0.6149, 0.3935, 0.2282], ["O", "2a", 0.0764, 0.0247, 0.5226], ["O", "2a", 0.171, 0.2724, 0.8038], ["O", "2a", 0.4164, 0.2904, 0.3009], ["O", "2a", 0.5792, 0.2045, 0.7204], ["O", "2a", 0.8094, 0.2291, 0.1973], ["O", "2a", 0.9015, 0.4801, 0.4811]], "relaxed_in": "r²SCAN", "starting_structure": "a measured one, of the deuterated compound, from the Crystallography Open Database"}, "notes_on_the_results": {"notes": ["Band gap by evGW₀: 7.63 eV, indirect, from the zone-boundary point k = (0.5, 0, 0) to the zone-boundary point k = (0.5, 0.5, 0). The least direct gap is 7.68 eV, at the zone-boundary point k = (0.5, 0, 0). Here k is in the reciprocal axes of the conventional cell.", "Between the two edge states r²SCAN gives a gap of 4.80 eV, one step of GW from it gives 7.29 and evGW₀ gives 7.63.", "One step keeps only the share Z of the correction, 0.79 at the top and 0.83 at the bottom, and iterating the levels restores part of the rest.", "Convergence: the first step is our DFT code's, extrapolated in its k-mesh and basis, with a remainder that is fitted to higher cutoffs in small cells. What the cycles add to it is VASP's, on 8 k-points with the screening cut off at 100 eV. The numerical error is about ±0.10 eV, its largest part from the first step's extrapolations."], "on_the_method": {"caveats": ["The numerical error is about ±0.10 eV, its largest part from the first step's extrapolations."], "uncertainty_of_the_calculation": {"band gap": "0.1 eV"}}}, "run_times": {"this_calculation": ["Our DFT code, G₀W₀@r²SCAN quasiparticle energies with their ground state, 4 runs (24 atoms): from 13 s (4 k-points, 663 bands, 100 eV screening cutoff) to 66 s (4 k-points, 1,323 bands, 165 eV screening cutoff) on 4 vCPUs (AMD EPYC), summing to 2.5 min.", "Our DFT code, G₀W₀@r²SCAN quasiparticle energies with their ground state, 2 runs (24 atoms): 71 s (24 k-points, 663 bands, 100 eV screening cutoff) and 2.2 min (4 k-points, 2,545 bands, 260 eV screening cutoff) on 16 vCPUs (Intel Xeon).", "Our DFT code, r²SCAN single point with band energies, 2 runs (24 atoms, 40 k-points): 8 s (bands at 1 k-point) and 11 s (bands at 13 k-points) on 4 vCPUs (AMD EPYC)."]}}